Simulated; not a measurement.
{"property": "XPS core-level shifts at a defect", "host": "germanium", "formula": "Ge", "space_group": "Fd-3m", "defect": "C on a site of Ge next to Sn on a site of Ge", "symbol": "C_Ge–Sn_Ge(0)", "charge": 0, "series": ["Core-level shifts of Sn in germanium", "Core-level shifts of C in germanium", "Core-level shifts of the host's atoms around a guest on a site of Ge next to Sn on a site of Ge in germanium"], "method": "Every value is calculated by DFT, and not measured, in the plane-wave PAW program VASP 6.6.1. The cell has 216 sites, on the measured lattice (at 298 K, doi:10.1107/S0021889875010965), with one mean-value k-point, a cutoff of 410 eV, a finer grid for the density than usual and the PAW files C, Ge_GW and Sn_d. The Ge that gets a hole has Ge_d_GW instead, whose d shell is in the valence, both with the hole and without, but not in the relaxation or the table of atoms. The start is the lowest state of this charge in an earlier search of many sites, shapes and spins, in r²SCAN and HSE06. Its relaxation is in the meta-GGA r²SCAN, as a closed shell. That state's bonds, charges and core levels are used to choose at most three atoms, within 5.5 Å of the defect. On that structure, r²SCAN, the screened hybrid HSE06 and the GGA PBEsol give each one's binding energy as the difference of two total energies (ΔSCF), without and with a whole core hole. Its electron leaves the cell, the valence electrons relax, and the atoms and the other core electrons are held. The hole has no spin, and there is no spin–orbit coupling. Such an energy holds a constant of the PAW file, so only its shift is given, from a reference in the same supercell. Our own code aligns each cell with the perfect one by its far atoms' core levels, and takes out the potential of a charged defect's images, as Kumagai and Oba's point charges (Phys. Rev. B 89, 195205) in the crystal's calculated static permittivity. Bader charges are from critic2, with the smooth valence density summed in the whole density's basins, so they can differ from all-electron ones. The warm-ups start from neutral atoms' density, which in a charged cell draws a harmless warning from VASP's mixer (BRMIX).", "definitions": "A positive shift is to a higher binding energy. It's that between two peaks of one sample, with one Fermi level, in the limit of few defects. A defect that moves the Fermi level also moves all the peaks together, which isn't counted. A charged defect's own potential is counted, with no screening by free carriers or by a nearby defect of the other sign. The initial-state part is from the Kohn–Sham core level in the ground state, and the screening part is the rest, which is negative where the electrons screen the hole better than at the reference. The final state is the one that an SCF with a closed shell reached, and there are no satellites, widths or intensities. Few atoms lie beside a dilute defect, so a shift doesn't show that its peak could be seen. A small v is a vacancy.", "lab_check": "This method missed its lab check, whose mark was a mean miss of 25%. On 36 shifts of a host's atom with one or two known bonds changed, r²SCAN's mean miss was 0.63 eV, or 56% of the measured shifts' mean size (59% in HSE06 and 52% in PBEsol). Of the 34 that were measured at 0.3 eV or more, it gave 33 the right sign and 1 almost no shift, but it gave the smaller shift of Si–H in silicon the wrong sign. All are lines of O, C, Si, Ge or As, so no metal's line was checked, and none was measured at a lone defect in a bulk crystal. They are of the same bond at a surface, at an interface or in a film, where its strain, screening and charge differ. Our shift was too large in 13 of the 14 where our defect was charged (mostly O–H), and too small in 15 of the 22 where it was neutral. On 6 shifts between two forms of a guest, mostly in heavily doped or implanted samples, r²SCAN's mean miss was 2.55 eV (89%), with every sign right. Most of that miss is from two shifts in SiO₂ between forms of opposite charge, which it made about 2.5 times too large.", "known_error": "In our tests in r²SCAN, a cell about twice as large moved 35 shifts at 16 charged defects by a mean 0.02 eV (1.5% of their mean size) and at most 0.08, and 12 shifts at 6 neutral ones by a mean 0.04 eV (6%) and at most 0.15, at a deep defect in silicon. A cutoff of 600 eV with harder PAW files for the light elements moved 20 shifts by a mean 0.01 eV (0.7%). Like atoms' core levels in the perfect cells differ by up to 0.04 eV, and mostly by under 0.01, so a shift of under 0.1 eV means little. Searching 61 defects again, with three times the random moves, found a lower state at 7 of their 183 stable charges (4%).", "notes": ["With one k-point, atoms that should be alike beside a deep defect in silicon can differ in their places and shifts, and the most shifted of them is the one given. This host's narrow gap probably gives it the same error."], "lines": [{"line": "Sn 3d", "atom": "Sn1", "which": "the defect's own Sn", "neighbours_in_r²SCAN": "1 C at 2.27 Å and 3 Ge at 2.62 Å", "Bader_charge_in_r²SCAN_e": 0.61, "against": "the line of Sn_Ge(0) in the same crystal", "shift_eV": {"r²SCAN": 0.29, "HSE06": 0.31, "PBEsol": 0.26}, "agreement_between_methods": "The three methods agree on the sign. They span 0.05 eV, or 17% of their mean size.", "parts_in_r²SCAN_eV": {"initial_state": 0.24, "screening": 0.05}, "alignment_and_images_included_in_r²SCAN_eV": -0.03, "reference_sites_in_r²SCAN": [{"neighbours": "4 Ge at 2.58 Å", "Bader_charge_e": 0.32}]}, {"line": "C 1s", "atom": "C2", "which": "the defect's own C", "neighbours_in_r²SCAN": "3 Ge at 2.08 Å and 1 Sn at 2.27 Å", "Bader_charge_in_r²SCAN_e": -1.21, "against": "the line of C_Ge(0) in the same crystal", "note": "With the hole in the reference the lowest empty level lies only 0.19 eV in PBEsol above the highest filled one, at this k-point, and the far atoms feel only part of the charge that they do of a hole in the perfect crystal (74% in PBEsol). So some charge may have fallen towards that hole, or another final state may lie close by, and this shift is less sure.", "shift_eV": {"r²SCAN": -0.2, "HSE06": -0.19, "PBEsol": -0.16}, "agreement_between_methods": "The three methods agree on the sign. They span 0.04 eV, or 22% of their mean size.", "parts_in_r²SCAN_eV": {"initial_state": -0.19, "screening": -0.01}, "alignment_and_images_included_in_r²SCAN_eV": 0.04, "reference_sites_in_r²SCAN": [{"neighbours": "4 Ge at 2.10 Å", "Bader_charge_e": -1.15}]}, {"line": "Ge 2p", "atom": "Ge5", "which": "the Ge whose bonds the defect changes most, or one of several such, which is on or near a site of its own, 2.1 Å from the nearest part of the defect", "neighbours_in_r²SCAN": "1 C at 2.08 Å and 3 Ge at 2.48 to 2.50 Å", "Bader_charge_in_r²SCAN_e": 0.34, "against": "the line of Ge in the perfect crystal", "shift_eV": {"r²SCAN": 0.34, "HSE06": 0.36, "PBEsol": 0.3}, "agreement_between_methods": "The three methods agree on the sign. They span 0.06 eV, or 18% of their mean size.", "parts_in_r²SCAN_eV": {"initial_state": 0.26, "screening": 0.08}, "alignment_and_images_included_in_r²SCAN_eV": 0.01, "reference_sites_in_r²SCAN": [{"neighbours": "4 Ge at 2.45 Å", "Bader_charge_e": 0.0}]}], "structure_in_r²SCAN": {"shape": "One Sn lies 0.33 Å from a 4-fold site of Ge, with 1 C at 2.27 Å and 3 Ge at 2.62 Å. One C lies on a 4-fold site of Ge, with 3 Ge at 2.08 Å and 1 Sn at 2.27 Å. Those two atoms are 2.27 Å apart.", "largest_force_eV_per_Å": 0.02, "triplet_above_the_closed_shell_at_this_structure_and_k_point_eV": 0.65, "references": {"C_Ge(0)": "One C lies on a 4-fold site of Ge, with 4 Ge at 2.10 Å.", "Sn_Ge(0)": "One Sn lies on a 4-fold site of Ge, with 4 Ge at 2.58 Å."}, "primitive_cell_Å": ["0.0000 2.8289 -2.8289", "-2.8285 -2.8288 0.0000", "0.0000 2.8289 2.8289"], "supercell_matrix": [[3, 6, 3], [3, 0, 3], [3, 0, -3]], "nearest_image_Å": 17}, "run_times": ["r²SCAN relaxation in VASP, with core levels and a triplet's single point, 3 runs (216 atoms): 894 to 1,413 s each on 16 vCPUs (AMD EPYC).", "r²SCAN relaxation of the perfect cell in VASP, with core levels (216 atoms): 403 s on 16 vCPUs (AMD EPYC).", "r²SCAN single point in VASP, and its Bader charges in critic2, 4 runs (216 atoms): 765 to 1,284 s each on 16 vCPUs (AMD EPYC).", "r²SCAN single points without a core hole and with each, in VASP, from a semilocal warm-up, 5 runs (216 atoms): 1,013 to 3,540 s each on 16 vCPUs (AMD EPYC).", "HSE06 single point without a core hole, in VASP, from a semilocal warm-up, 6 runs (216 atoms): 1,335 to 2,450 s each on 16 vCPUs (AMD EPYC, Intel Xeon).", "HSE06 single point with a core hole, in VASP, from a semilocal warm-up, 6 runs (216 atoms): 1,995 to 3,255 s each on 16 vCPUs (AMD EPYC, Intel Xeon).", "PBEsol single points without a core hole and with each, in VASP, from a semilocal warm-up, 5 runs (216 atoms): 379 to 798 s each on 16 vCPUs (AMD EPYC).", "PBEsol single point without a core hole, in VASP, from a semilocal warm-up (216 atoms): 180 s on 16 vCPUs (AMD EPYC)."]}